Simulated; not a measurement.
{"formula": "Cs2Pt3US6", "space_group": "Fmmm", "property": "magnetic ground state among collinear orders", "method": {"name": "r²SCAN+rVV10", "program": "dft", "known_error": "On compounds of Ce, Yb and the actinides in our tests, it told rightly whether a magnet has a net moment or is an antiferromagnet in 29 of 41, and gave moments to 30 of 43 that have no magnetic order."}, "notes": ["The moments are spins alone, and a site's is that within a sphere whose radius is about 0.4 of its atom's shortest bond.", "The values with spin–orbit coupling rest on a further run, with no atom moved and the spins started along c. All the others leave it out.", "A partly filled 5f shell has several states in r²SCAN, and a calculation can end in one that is up to 0.1 eV per atom above the lowest, with another gap and another ranking of the magnetic orders.", "The moments on uranium are the spins alone, without the orbital moment, which opposes the spin and is usually as large or larger. The real moments on uranium, and their order, may be quite different, or they may vanish.", "r²SCAN puts the filled 5f levels of uranium too high and the empty ones too low, so the real gap may be much wider than r²SCAN's."], "caution": "Some of these results are doubtful; see the notes after them.", "values": {"magnetic_order": "ferromagnetic", "kind_of_order_is_decided_in_this_method": false, "net_moment_μB_per_formula_unit": 2.0, "magnetisation_T": 0.075, "site_moments_μB": {"U": 1.83}, "with_spin_orbit": {"sizes_of_spin_moments_μB": {"U": 1.71}, "net_spin_moment_μB_per_formula_unit": 1.89}, "without_it_on_the_same_k_points": {"sizes_of_spin_moments_μB": {"U": 1.83}, "net_spin_moment_μB_per_formula_unit": 2.0}, "list_of_orders": [{"order": "spins opposed in none of the U–U pairs at 5.65 Å, none at 5.70 Å and all at 7.99 Å", "energy_meV_per_magnetic_atom": -0.2}, {"order": "parallel spins", "energy_meV_per_magnetic_atom": 0}, {"order": "spins opposed in none of the U–U pairs at 5.65 Å, all at 5.70 Å and all at 7.99 Å", "energy_meV_per_magnetic_atom": 0.1}, {"order": "spins opposed in none of the U–U pairs at 5.65 Å, all at 5.70 Å and none at 7.99 Å", "energy_meV_per_magnetic_atom": 0.3}, {"order": "spins opposed in all of the U–U pairs at 5.65 Å, all at 5.70 Å and none at 7.99 Å", "energy_meV_per_magnetic_atom": 1.0}]}, "structure": {"cell": {"a": 9.792, "b": 14.949, "c": 17.028}, "sites": [["Cs", "8f", 0.25, 0.25, 0.25], ["Cs", "8h", 0, 0.1965, 0], ["Pt", "8g", 0.3287, 0, 0], ["Pt", "16n", 0.1641, 0, 0.1604], ["U", "8i", 0, 0, 0.3327], ["S", "16m", 0, 0.1058, 0.1996], ["S", "32p", 0.1927, 0.1073, 0.4002]], "relaxed_in": "r²SCAN+rVV10", "starting_structure": "a measured one from the Crystallography Open Database"}, "ground_state": {"method": "r²SCAN+rVV10", "program": "dft", "energy_above_hull_meV_per_atom": 0}, "notes_on_the_results": {"notes": ["By their coarse meshes of k-points, the list's energies can be several meV off.", "The magnetic order is undecided, since the lowest states are too close to rank with confidence. One of them has opposed spins and no net moment, and the values are for another.", "This is the lowest state found from 11 collinear starts. The list's distances and energies, per U, are from rougher runs with fewer k-points, on the structure relaxed from parallel spins. The differences below zero are too small for those runs to tell, and weren't followed up. The gap depends on the order: in r²SCAN+rVV10 and on the same k-points, another state, with opposed spins and no net moment, has a gap that is 0.18 eV wider. In the rougher runs, an opposed order at +1.4 meV per U has a gap in r²SCAN+rVV10 that is 0.26 eV wider than parallel spins'. The list leaves out further states, from +0.6 up."]}}